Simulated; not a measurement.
{"material": "Pd₅In₃ on Si(001)", "family": "metallic compounds on silicon and germanium", "design": {"semiconductor": "Si", "face": "(001)", "contact": "Pd5In3"}, "name": "Pd₅In₃ on Si(001)", "semiconductor": "Si", "semiconductor_face": "(001)", "contact": "Pd5In3", "contact_structure": "relaxed from COD 1539292", "contact_space_group": "Pbam", "spin": "none, so any magnetic order is left out", "terminating_element": null, "segregated_element": null, "method": "Periodic cells of alternating semiconductor and contact, each with two interfaces and its own orientation of the contact, which takes the strain. The learned potential PET-MAD chose each cell's endings and arrangement. Our DFT code then relaxed all but the semiconductor's middle in r²SCAN (PAW, 480 eV). A barrier joins r²SCAN's Fermi level to the bulk's HSE06 band edges through the electrostatic potential in that middle, with spin–orbit coupling in the valence edge. It and the interface energy are means of the cell's two interfaces. The interface energy is against the bulk semiconductor and the strained contact, whose strain energy is the learned potential's, at the chemical potentials given, and against the pure element for any added atoms. A relaxation has settled once its forces are under 0.12 eV/Å and the next step promises under 0.03 eV, or once they are under 0.35 eV/Å and two steps have gained under 0.03 eV.", "check_against_measurements": {"summary": "This method failed its comparison with measurements on such contacts. Against published barriers of 12 compound contacts on Si and Ge, half of them sputtered nitrides and most with one reading, it was 0.30 eV off (root mean square). The difference between two contacts was 0.36 eV off, which is worse than the 0.26 eV of predicting none, and had the right sign in only 7 of 18 pairs that differ by 0.2 eV or more. Three of the nitrides, including the worst miss, had an amorphous layer at the interface, which the calculation lacks, but it fails without them too. SiGe and interface energies are unchecked. So these values are this method's, and aren't known to be a real contact's.", "properties": {}}, "notes": ["every interface is clean and at 0 K; the search lets the outer 3 to 4 Å of each crystal mix, which for a reactive metal can take up most or all of the contact, as that may be only 11 Å thick", "the search is short and can miss the lowest arrangement, and the barriers have no image lowering or band bending", "the k-mesh is shifted to leave out the zone's centre, so states at a band's very edge aren't sampled; a negative barrier means that the Fermi level lies in the band, and its size is rough", "VASP supplied the band edges' small steps from the k-mesh to the true extrema, and the spin–orbit shift"], "caution": "Some of these results are doubtful; see the notes after them.", "electron_barrier_eV": 0.58, "hole_barrier_eV": 0.54, "hse06_band_gap_eV": 1.12, "interface_energy_J_per_m2": 0.48, "values_are": "means over the cells", "cells_without_a_result": 0, "barrier_standard_error_eV": 0.1, "barrier_standard_error_is": "from the 0.14 eV by which such a contact's cells usually scatter", "chemical_potentials_against_the_elements_eV": {"Si": 0.0, "Pd": -0.47, "In": -0.78}, "cells": [{"contact_face": "(010)", "contact_strains_percent": [2.5, -3.9], "area_angstrom2": 118.4, "formula": "In30Pd63Si139", "electron_barrier_eV": 0.57, "hole_barrier_eV": 0.55, "interface_energy_J_per_m2": 0.52, "k_mesh": [6, 2, 1], "largest_force_eV_per_angstrom": 0.064, "relaxation_settled": true, "thickest_mixed_layer_angstrom": 1.6, "contact_atoms": 93, "contact_atoms_over_3.6_angstrom_from_the_semiconductors": 50, "structure_from_the_learned_potential": {"lattice_angstrom": [[3.846, 3.846, 0.0], [-15.386, 15.386, 0.0], [-5.825, 3.384, 36.198]], "species": ["In", "Pd", "Pd", "In", "In", "In", "Pd", "Pd", "Pd", "In", "Pd", "Pd", "Pd", "In", "In", "In", "In", "Pd", "In", "Pd", "Pd", "Pd", "Pd", "Pd", "Pd", "Si", "Pd", "Pd", "Si", "Si", "Si", "Si", "Si", "Pd", "Pd", "Si", "Pd", "Pd", "Si", "Si", "Si", "Si", "Si", "Si", "Si", "Si", "Si", "Si", "Si", "Si", "Si", "Si", "Si", "Si", "Si", "Si", "Si", "Si", "Si", "Si", "Si", "Si", "Si", "Si", "Si", "Si", "Si", "Si", "Si", "Si", "Si", "Si", "Si", "Si", "Si", "Si", "Si", "Si", "Si", "Si", "Si", "Si", "Si", "Si", "Si", "Si", "Si", "Si", "Si", "Si", "Si", "Si", "Si", "Si", "Si", "Si", "Si", "Si", "Si", "Si", "Si", "Si", "Si", "Si", "Si", "Si", "Si", "Si", "Si", "Si", "Si", "Si", "Si", "Si", "Si", "Si", "Si", "Si", "Si", "Si", "Si", "Si", "Si", "Si", "Si", "Si", "Si", "Si", "Si", "Si", "Si", "Si", "Si", "Si", "Si", "Si", "Si", "Si", "Si", "Si", "Si", "Si", "Si", "Si", "Si", "Si", "Si", "Si", "Si", "Si", "Si", "Si", "Si", "Si", "Si", "Si", "Si", "Si", "Si", "Si", "Si", "Si", "Si", "Si", "Pd", "Si", "Pd", "Pd", "Si", "Si", "Pd", "Si", "Si", "Si", "Pd", "Pd", "Pd", "Pd", "Pd", "Pd", "Pd", "Pd", "In", "In", "In", "In", "In", "Pd", "Pd", "Pd", "Pd", "Pd", "Pd", "Pd", "Pd", "In", "Pd", "Pd", "In", "In", "In", "In", "Pd", "Pd", "Pd", "Pd", "Pd", "In", "In", "In", "In", "In", "Pd", "Pd", "Pd", "Pd", "Pd", "Pd", "Pd", "Pd", "Pd", "Pd", "In", "In", "In", "In", "In", "Pd", "Pd", "Pd", "Pd", "Pd"], "cartesian_positions_angstrom": [[-11.922, 16.172, -15.491], [-1.023, 8.595, -15.303], [-1.749, 1.752, -15.292], [-5.911, 9.944, -15.337], [-8.768, 12.914, -15.371], [0.268, 3.536, -15.18], [-13.769, 14.1, -15.332], [-7.83, 7.971, -15.276], [-10.626, 10.896, -15.24], [-2.89, 6.574, -15.09], [-11.03, 13.928, -14.381], [-5.197, 7.658, -14.216], [-8.045, 10.772, -13.873], [3.119, 3.49, -13.922], [-0.06, 6.477, -13.727], [-8.803, 15.811, -13.798], [-3.123, 9.495, -13.697], [-1.793, 4.364, -13.607], [-5.936, 12.612, -13.457], [-13.08, 15.788, -13.072], [-0.086, 2.143, -12.811], [-4.332, 5.536, -12.622], [-8.969, 13.408, -12.505], [-10.662, 17.207, -12.423], [-5.716, 10.108, -12.341], [-11.001, 14.862, -12.22], [-10.381, 11.091, -12.085], [-7.263, 7.827, -11.907], [-4.858, 7.827, -11.876], [-7.931, 11.319, -11.531], [-0.689, 4.029, -11.492], [-14.885, 15.584, -11.442], [-3.103, 3.938, -11.388], [2.26, 2.802, -11.328], [-2.64, 7.967, -11.134], [-10.801, 13.007, -10.64], [-8.977, 15.577, -10.683], [-12.73, 14.592, -10.585], [-3.928, 9.914, -10.387], [-7.509, 13.45, -10.372], [-3.863, 5.952, -10.258], [-0.01, 5.877, -10.222], [-7.575, 9.43, -10.194], [-0.146, 2.062, -10.188], [-11.622, 16.712, -10.193], [-1.974, 9.675, -8.946], [-5.68, 13.379, -8.889], [-1.936, 5.923, -8.863], [-9.366, 13.412, -8.864], [1.822, 2.029, -8.874], [-5.699, 9.657, -8.828], [1.836, 5.763, -8.785], [-9.804, 17.162, -8.787], [-13.506, 15.39, -7.572], [-1.947, 3.917, -7.523], [-5.739, 7.714, -7.507], [-9.543, 11.471, -7.524], [-1.936, 7.801, -7.48], [-5.754, 11.537, -7.45], [-9.587, 15.29, -7.446], [1.914, 3.867, -7.426], [-3.814, 11.544, -6.126], [-7.678, 11.527, -6.106], [-3.85, 3.869, -6.13], [-3.846, 7.697, -6.118], [0.006, 0.002, -6.114], [-0.035, 3.851, -6.12], [-7.635, 15.38, -6.137], [-11.573, 15.368, -6.154], [-7.693, 9.616, -4.76], [-7.693, 13.462, -4.76], [-3.846, 5.77, -4.76], [-3.846, 9.616, -4.76], [0.0, 1.923, -4.76], [0.0, 5.77, -4.76], [-11.539, 13.462, -4.76], [-11.539, 17.309, -4.76], [-1.923, 9.616, -3.4], [-5.77, 9.616, -3.4], [-1.923, 1.923, -3.4], [-1.923, 5.77, -3.4], [-13.462, 13.462, -3.4], [1.923, 1.923, -3.4], [-9.616, 9.616, -3.4], [-9.616, 13.462, -3.4], [-5.77, 7.693, -2.04], [-5.77, 11.539, -2.04], [-1.923, 3.846, -2.04], [-1.923, 7.693, -2.04], [-13.462, 15.386, -2.04], [1.923, 3.846, -2.04], [-9.616, 11.539, -2.04], [-9.616, 15.386, -2.04], [-3.846, 3.846, -0.68], [-3.846, 7.693, -0.68], [0.0, 0.0, -0.68], [0.0, 3.846, -0.68], [-7.693, 15.386, -0.68], [-11.539, 15.386, -0.68], [-7.693, 7.693, -0.68], [-7.693, 11.539, -0.68], [-3.846, 5.77, 0.68], [-3.846, 9.616, 0.68], [0.0, 1.923, 0.68], [0.0, 5.77, 0.68], [-11.539, 13.462, 0.68], [-11.539, 17.309, 0.68], [-7.693, 9.616, 0.68], [-7.693, 13.462, 0.68], [-1.923, 1.923, 2.04], [-1.923, 5.77, 2.04], [-13.462, 13.462, 2.04], [1.923, 1.923, 2.04], [-9.616, 9.616, 2.04], [-9.616, 13.462, 2.04], [-1.923, 9.616, 2.04], [-5.77, 9.616, 2.04], [-1.923, 3.846, 3.4], [-1.923, 7.693, 3.4], [-13.462, 15.386, 3.4], [1.923, 3.846, 3.4], [-9.616, 11.539, 3.4], [-9.616, 15.386, 3.4], [-5.77, 7.693, 3.4], [-5.77, 11.539, 3.4], [0.0, 0.0, 4.76], [0.0, 3.846, 4.76], [-7.693, 15.386, 4.76], [-11.539, 15.386, 4.76], [-7.693, 7.693, 4.76], [-7.693, 11.539, 4.76], [-3.846, 3.846, 4.76], [-3.846, 7.693, 4.76], [0.073, 1.925, 6.111], [0.003, 5.772, 6.14], [-11.554, 13.46, 6.129], [-11.599, 17.304, 6.136], [-7.702, 9.613, 6.12], [-7.706, 13.453, 6.113], [-3.86, 5.779, 6.1], [-3.822, 9.617, 6.14], [-1.835, 1.939, 7.418], [-9.671, 17.295, 7.444], [-5.771, 9.599, 7.462], [-9.618, 13.464, 7.484], [-1.976, 5.814, 7.474], [-9.644, 9.621, 7.482], [-5.729, 5.757, 7.519], [-13.473, 17.273, 7.618], [-1.932, 3.852, 8.791], [-5.818, 11.524, 8.828], [-9.643, 15.395, 8.81], [-5.738, 7.699, 8.852], [-9.668, 11.546, 8.866], [1.998, 3.94, 8.873], [-1.866, 7.701, 8.924], [-13.495, 15.255, 8.938], [-0.013, 4.604, 9.966], [-7.712, 7.765, 10.149], [-11.494, 14.942, 10.179], [0.087, 7.129, 10.217], [-3.824, 7.88, 10.265], [-7.753, 11.436, 10.268], [-11.701, 11.758, 10.335], [-6.433, 13.647, 10.48], [-11.528, 19.036, 10.403], [-1.432, 1.797, 10.952], [-3.278, 9.826, 11.594], [-11.893, 16.779, 11.516], [-8.575, 13.325, 11.658], [-7.776, 9.522, 11.703], [-3.059, 6.254, 11.788], [0.174, 3.329, 11.907], [-5.515, 9.924, 12.032], [-11.051, 13.364, 11.94], [-0.639, 5.786, 12.178], [1.065, 1.11, 12.19], [-2.714, 4.011, 12.265], [-9.471, 15.566, 12.283], [-5.008, 7.604, 12.572], [2.618, 3.332, 12.606], [-6.579, 11.993, 12.655], [-1.146, 8.73, 13.488], [-10.634, 10.909, 13.454], [-13.689, 14.138, 13.468], [-1.624, 1.89, 13.757], [-7.811, 7.81, 13.847], [-11.888, 16.081, 13.835], [-8.937, 12.892, 13.995], [-2.78, 6.642, 14.11], [0.31, 3.746, 14.204], [-6.036, 9.744, 14.329], [-11.599, 13.196, 15.078], [-8.698, 10.143, 15.314], [0.698, 0.878, 15.125], [-9.712, 15.174, 15.153], [-5.631, 6.989, 15.361], [-2.408, 4.045, 15.279], [-3.708, 8.888, 15.294], [-0.492, 6.026, 15.317], [2.628, 2.825, 15.319], [-6.76, 12.086, 15.431], [-1.426, 8.194, 16.502], [-4.507, 11.158, 16.578], [-7.54, 14.384, 16.494], [-10.476, 17.392, 16.427], [1.763, 5.096, 16.474], [-3.363, 6.176, 16.897], [-6.514, 9.211, 17.049], [-9.49, 12.367, 16.915], [-12.472, 15.429, 16.748], [-0.201, 3.12, 16.898], [-3.994, 8.657, 18.054], [-7.074, 11.719, 18.118], [-10.032, 14.877, 17.984], [2.355, 2.555, 18.031], [-0.848, 5.601, 18.041], [-5.911, 6.716, 18.232], [-8.986, 9.787, 18.25], [-11.949, 12.952, 18.054], [0.438, 0.631, 18.031], [-2.774, 3.673, 18.076], [-1.372, 8.113, 19.274], [-4.58, 11.133, 19.348], [-7.653, 14.252, 19.253], [-10.542, 17.385, 19.216], [1.796, 5.055, 19.186], [-3.337, 6.354, 19.617], [-6.461, 9.216, 19.796], [-9.497, 12.297, 19.723], [-12.42, 15.512, 19.522], [-0.055, 3.182, 19.62]]}, "structure_relaxed_in_r2scan": {"lattice_angstrom": [[3.846, 3.846, 0.0], [-15.386, 15.386, 0.0], [-5.779, 3.381, 36.199]], "species": ["In", "Pd", "Pd", "In", "In", "In", "Pd", "Pd", "Pd", "In", "Pd", "Pd", "Pd", "In", "In", "In", "In", "Pd", "In", "Pd", "Pd", "Pd", "Pd", "Pd", "Pd", "Si", "Pd", "Pd", "Si", "Si", "Si", "Si", "Si", "Pd", "Pd", "Si", "Pd", "Pd", "Si", "Si", "Si", "Si", "Si", "Si", "Si", "Si", "Si", "Si", "Si", "Si", "Si", "Si", "Si", "Si", "Si", "Si", "Si", "Si", "Si", "Si", "Si", "Si", "Si", "Si", "Si", "Si", "Si", "Si", "Si", "Si", "Si", "Si", "Si", "Si", "Si", "Si", "Si", "Si", "Si", "Si", "Si", "Si", "Si", "Si", "Si", "Si", "Si", "Si", "Si", "Si", "Si", "Si", "Si", "Si", "Si", "Si", "Si", "Si", "Si", "Si", "Si", "Si", "Si", "Si", "Si", "Si", "Si", "Si", "Si", "Si", "Si", "Si", "Si", "Si", "Si", "Si", "Si", "Si", "Si", "Si", "Si", "Si", "Si", "Si", "Si", "Si", "Si", "Si", "Si", "Si", "Si", "Si", "Si", "Si", "Si", "Si", "Si", "Si", "Si", "Si", "Si", "Si", "Si", "Si", "Si", "Si", "Si", "Si", "Si", "Si", "Si", "Si", "Si", "Si", "Si", "Si", "Si", "Si", "Si", "Si", "Si", "Si", "Si", "Si", "Pd", "Si", "Pd", "Pd", "Si", "Si", "Pd", "Si", "Si", "Si", "Pd", "Pd", "Pd", "Pd", "Pd", "Pd", "Pd", "Pd", "In", "In", "In", "In", "In", "Pd", "Pd", "Pd", "Pd", "Pd", "Pd", "Pd", "Pd", "In", "Pd", "Pd", "In", "In", "In", "In", "Pd", "Pd", "Pd", "Pd", "Pd", "In", "In", "In", "In", "In", "Pd", "Pd", "Pd", "Pd", "Pd", "Pd", "Pd", "Pd", "Pd", "Pd", "In", "In", "In", "In", "In", "Pd", "Pd", "Pd", "Pd", "Pd"], "cartesian_positions_angstrom": [[-11.961, 16.189, -15.466], [-1.017, 8.579, -15.311], [-1.776, 1.749, -15.336], [-5.928, 9.943, -15.314], [-8.814, 12.931, -15.354], [0.244, 3.538, -15.164], [-13.825, 14.12, -15.331], [-7.858, 7.98, -15.316], [-10.662, 10.894, -15.243], [-2.906, 6.582, -15.076], [-11.095, 13.928, -14.363], [-5.248, 7.631, -14.229], [-8.072, 10.768, -13.886], [3.078, 3.516, -13.894], [-0.08, 6.468, -13.716], [-8.853, 15.789, -13.83], [-3.156, 9.476, -13.706], [-1.833, 4.363, -13.651], [-5.962, 12.599, -13.454], [-13.079, 15.775, -13.043], [-0.074, 2.159, -12.782], [-4.336, 5.503, -12.612], [-8.952, 13.414, -12.507], [-10.655, 17.191, -12.428], [-5.701, 10.074, -12.33], [-11.003, 14.834, -12.177], [-10.382, 11.105, -12.07], [-7.313, 7.84, -11.905], [-4.915, 7.775, -11.887], [-7.92, 11.319, -11.543], [-0.727, 4.062, -11.512], [-14.915, 15.56, -11.439], [-3.1, 3.947, -11.35], [2.263, 2.784, -11.283], [-2.724, 8.032, -11.172], [-10.821, 13.003, -10.598], [-8.952, 15.566, -10.64], [-12.756, 14.604, -10.545], [-3.903, 9.955, -10.334], [-7.492, 13.439, -10.366], [-3.864, 6.0, -10.25], [0.003, 5.869, -10.213], [-7.556, 9.454, -10.165], [-0.14, 2.071, -10.21], [-11.614, 16.709, -10.206], [-1.962, 9.699, -8.925], [-5.675, 13.374, -8.884], [-1.937, 5.924, -8.866], [-9.357, 13.384, -8.85], [1.806, 2.024, -8.876], [-5.685, 9.665, -8.812], [1.853, 5.767, -8.789], [-9.814, 17.12, -8.781], [-13.504, 15.376, -7.593], [-1.938, 3.921, -7.529], [-5.729, 7.726, -7.485], [-9.537, 11.46, -7.507], [-1.922, 7.804, -7.48], [-5.754, 11.542, -7.433], [-9.589, 15.264, -7.428], [1.926, 3.865, -7.429], [-3.812, 11.548, -6.118], [-7.674, 11.525, -6.094], [-3.841, 3.869, -6.13], [-3.832, 7.7, -6.112], [0.017, 0.001, -6.118], [-0.029, 3.854, -6.125], [-7.634, 15.377, -6.131], [-11.579, 15.363, -6.154], [-7.693, 9.616, -4.76], [-7.693, 13.462, -4.76], [-3.846, 5.77, -4.76], [-3.846, 9.616, -4.76], [0.0, 1.923, -4.76], [0.0, 5.77, -4.76], [-11.539, 13.462, -4.76], [-11.539, 17.309, -4.76], [-1.923, 9.616, -3.4], [-5.77, 9.616, -3.4], [-1.923, 1.923, -3.4], [-1.923, 5.77, -3.4], [-13.462, 13.462, -3.4], [1.923, 1.923, -3.4], [-9.616, 9.616, -3.4], [-9.616, 13.462, -3.4], [-5.77, 7.693, -2.04], [-5.77, 11.539, -2.04], [-1.923, 3.846, -2.04], [-1.923, 7.693, -2.04], [-13.462, 15.386, -2.04], [1.923, 3.846, -2.04], [-9.616, 11.539, -2.04], [-9.616, 15.386, -2.04], [-3.846, 3.846, -0.68], [-3.846, 7.693, -0.68], [0.0, 0.0, -0.68], [0.0, 3.846, -0.68], [-7.693, 15.386, -0.68], [-11.539, 15.386, -0.68], [-7.693, 7.693, -0.68], [-7.693, 11.539, -0.68], [-3.846, 5.77, 0.68], [-3.846, 9.616, 0.68], [0.0, 1.923, 0.68], [0.0, 5.77, 0.68], [-11.539, 13.462, 0.68], [-11.539, 17.309, 0.68], [-7.693, 9.616, 0.68], [-7.693, 13.462, 0.68], [-1.923, 1.923, 2.04], [-1.923, 5.77, 2.04], [-13.462, 13.462, 2.04], [1.923, 1.923, 2.04], [-9.616, 9.616, 2.04], [-9.616, 13.462, 2.04], [-1.923, 9.616, 2.04], [-5.77, 9.616, 2.04], [-1.923, 3.846, 3.4], [-1.923, 7.693, 3.4], [-13.462, 15.386, 3.4], [1.923, 3.846, 3.4], [-9.616, 11.539, 3.4], [-9.616, 15.386, 3.4], [-5.77, 7.693, 3.4], [-5.77, 11.539, 3.4], [0.0, 0.0, 4.76], [0.0, 3.846, 4.76], [-7.693, 15.386, 4.76], [-11.539, 15.386, 4.76], [-7.693, 7.693, 4.76], [-7.693, 11.539, 4.76], [-3.846, 3.846, 4.76], [-3.846, 7.693, 4.76], [0.068, 1.924, 6.109], [-0.0, 5.774, 6.146], [-11.549, 13.462, 6.13], [-11.607, 17.306, 6.132], [-7.687, 9.613, 6.108], [-7.696, 13.455, 6.109], [-3.852, 5.783, 6.098], [-3.811, 9.615, 6.136], [-1.838, 1.938, 7.416], [-9.678, 17.301, 7.428], [-5.757, 9.616, 7.453], [-9.603, 13.467, 7.484], [-1.976, 5.822, 7.487], [-9.62, 9.638, 7.453], [-5.722, 5.763, 7.515], [-13.479, 17.276, 7.616], [-1.94, 3.854, 8.78], [-5.802, 11.552, 8.805], [-9.645, 15.407, 8.798], [-5.741, 7.708, 8.839], [-9.66, 11.543, 8.866], [2.01, 3.94, 8.881], [-1.848, 7.717, 8.946], [-13.506, 15.254, 8.933], [-0.013, 4.61, 9.94], [-7.711, 7.785, 10.137], [-11.496, 14.947, 10.142], [0.106, 7.128, 10.227], [-3.838, 7.847, 10.254], [-7.716, 11.489, 10.244], [-11.721, 11.807, 10.321], [-6.487, 13.713, 10.544], [-11.508, 19.021, 10.432], [-1.46, 1.758, 10.974], [-3.294, 9.822, 11.546], [-11.895, 16.742, 11.541], [-8.596, 13.312, 11.697], [-7.79, 9.564, 11.676], [-3.067, 6.212, 11.776], [0.128, 3.336, 11.895], [-5.526, 9.92, 12.014], [-11.069, 13.373, 11.936], [-0.66, 5.794, 12.174], [1.034, 1.122, 12.221], [-2.704, 3.979, 12.312], [-9.468, 15.552, 12.322], [-4.989, 7.61, 12.548], [2.619, 3.3, 12.606], [-6.58, 12.005, 12.664], [-1.196, 8.714, 13.434], [-10.629, 10.908, 13.467], [-13.716, 14.137, 13.474], [-1.608, 1.856, 13.768], [-7.816, 7.821, 13.827], [-11.911, 16.068, 13.875], [-8.969, 12.91, 14.039], [-2.783, 6.577, 14.123], [0.309, 3.726, 14.219], [-6.024, 9.747, 14.325], [-11.62, 13.237, 15.102], [-8.688, 10.139, 15.337], [0.724, 0.891, 15.177], [-9.716, 15.204, 15.16], [-5.633, 6.952, 15.315], [-2.382, 4.014, 15.322], [-3.702, 8.862, 15.282], [-0.475, 6.023, 15.302], [2.648, 2.848, 15.328], [-6.766, 12.091, 15.417], [-1.429, 8.162, 16.507], [-4.513, 11.155, 16.562], [-7.545, 14.387, 16.476], [-10.479, 17.4, 16.458], [1.76, 5.095, 16.494], [-3.376, 6.154, 16.893], [-6.507, 9.191, 17.033], [-9.503, 12.363, 16.914], [-12.478, 15.433, 16.77], [-0.191, 3.102, 16.9], [-3.982, 8.662, 18.03], [-7.073, 11.713, 18.089], [-10.027, 14.871, 17.961], [2.355, 2.549, 18.016], [-0.847, 5.599, 18.02], [-5.905, 6.723, 18.236], [-8.983, 9.783, 18.255], [-11.945, 12.953, 18.098], [0.433, 0.625, 18.078], [-2.763, 3.668, 18.119], [-1.368, 8.107, 19.273], [-4.578, 11.123, 19.346], [-7.641, 14.239, 19.24], [-10.554, 17.371, 19.238], [1.791, 5.042, 19.21], [-3.331, 6.348, 19.617], [-6.465, 9.208, 19.782], [-9.475, 12.284, 19.73], [-12.434, 15.495, 19.535], [-0.066, 3.182, 19.614]]}}, {"contact_face": "(010)", "contact_strains_percent": [-3.9, -3.9], "area_angstrom2": 88.8, "formula": "In36Pd71Si113", "electron_barrier_eV": 0.59, "hole_barrier_eV": 0.53, "interface_energy_J_per_m2": 0.45, "k_mesh": [6, 2, 1], "largest_force_eV_per_angstrom": 0.044, "relaxation_settled": true, "thickest_mixed_layer_angstrom": 2.1, "contact_atoms": 107, "contact_atoms_over_3.6_angstrom_from_the_semiconductors": 71, "structure_from_the_learned_potential": {"lattice_angstrom": [[3.846, 3.846, 0.0], [-11.539, 11.539, 0.0], [3.447, -4.339, 44.807]], "species": ["Pd", "Pd", "In", "Pd", "Pd", "In", "In", "In", "Pd", "In", "In", "In", "In", "Pd", "Pd", "Pd", "Pd", "Pd", "Si", "Pd", "Pd", "Si", "Si", "Pd", "Si", "Pd", "Pd", "Pd", "Si", "Si", "Pd", "Si", "Si", "Si", "Si", "Si", "Si", "Si", "Si", "Si", "Si", "Si", "Si", "Si", "Si", "Si", "Si", "Si", "Si", "Si", "Si", "Si", "Si", "Si", "Si", "Si", "Si", "Si", "Si", "Si", "Si", "Si", "Si", "Si", "Si", "Si", "Si", "Si", "Si", "Si", "Si", "Si", "Si", "Si", "Si", "Si", "Si", "Si", "Si", "Si", "Si", "Si", "Si", "Si", "Si", "Si", "Si", "Si", "Si", "Si", "Si", "Si", "Si", "Si", "Si", "Si", "Si", "Si", "Si", "Si", "Si", "Si", "Si", "Si", "Si", "Si", "Si", "Si", "Si", "Si", "Si", "Si", "Si", "Si", "Si", "Si", "Si", "Si", "Si", "Si", "Si", "Si", "Si", "Si", "Si", "Si", "Si", "Si", "Si", "Pd", "Si", "Si", "Si", "Si", "Pd", "Pd", "Si", "Pd", "Si", "Pd", "Si", "Si", "Si", "Pd", "Pd", "Pd", "Pd", "Pd", "In", "In", "In", "Pd", "In", "Pd", "Pd", "Pd", "In", "Pd", "Pd", "Pd", "Pd", "In", "In", "In", "Pd", "Pd", "Pd", "Pd", "In", "In", "In", "In", "Pd", "Pd", "Pd", "Pd", "Pd", "Pd", "Pd", "Pd", "In", "In", "In", "In", "Pd", "Pd", "Pd", "Pd", "In", "In", "In", "In", "Pd", "Pd", "Pd", "Pd", "Pd", "Pd", "Pd", "Pd", "In", "In", "In", "In", "Pd", "Pd", "Pd", "Pd", "Pd", "Pd", "Pd", "Pd", "In", "In", "In", "In", "Pd", "Pd", "Pd", "Pd"], "cartesian_positions_angstrom": [[1.057, 4.77, -17.607], [-2.013, 7.678, -17.374], [-6.787, 8.823, -17.51], [-7.509, 13.461, -17.314], [-4.849, 10.705, -17.404], [-0.801, 2.772, -17.316], [-3.751, 5.593, -17.191], [-9.512, 11.626, -16.973], [-5.984, 6.595, -16.145], [-0.893, 5.536, -15.921], [-4.116, 8.619, -15.71], [2.202, 3.252, -15.795], [-5.469, 12.674, -15.624], [-6.604, 9.982, -15.078], [-2.118, 2.265, -15.058], [-0.594, 7.993, -14.901], [-10.772, 11.004, -14.497], [-3.122, 6.48, -14.262], [0.007, 1.745, -14.152], [-4.036, 10.815, -14.018], [-8.185, 12.317, -14.61], [-5.553, 6.08, -13.831], [-2.406, 4.076, -13.449], [-5.516, 8.287, -13.105], [-6.21, 11.447, -13.196], [-0.585, 5.608, -13.185], [-8.569, 9.61, -13.042], [1.918, 2.994, -13.106], [-1.84, 7.855, -12.713], [-9.597, 12.07, -12.687], [-1.672, 1.931, -12.284], [-7.43, 7.73, -11.755], [0.095, 3.768, -11.78], [-3.869, 7.687, -11.58], [-7.672, 11.566, -11.413], [3.738, 3.813, -11.649], [-3.72, 3.823, -11.459], [-3.819, 9.678, -10.3], [-7.718, 9.557, -10.236], [0.026, 5.661, -10.233], [-3.821, 5.798, -10.18], [-0.076, 1.913, -10.236], [-7.675, 13.53, -10.155], [-5.742, 9.641, -8.906], [-5.773, 5.784, -8.867], [-1.9, 5.766, -8.846], [-9.644, 13.473, -8.873], [-9.6, 9.615, -8.817], [1.909, 5.748, -8.806], [-5.753, 7.716, -7.515], [-5.77, 11.529, -7.484], [-1.913, 7.706, -7.496], [-9.61, 11.555, -7.488], [-1.936, 3.847, -7.475], [1.914, 3.827, -7.467], [-7.679, 7.696, -6.135], [-7.69, 11.543, -6.12], [-3.852, 3.852, -6.116], [-3.841, 7.693, -6.132], [-11.536, 11.533, -6.123], [-0.01, 3.843, -6.115], [-7.693, 9.616, -4.76], [-7.693, 13.462, -4.76], [-3.846, 5.77, -4.76], [-3.846, 9.616, -4.76], [0.0, 1.923, -4.76], [0.0, 5.77, -4.76], [-5.77, 5.77, -3.4], [-5.77, 9.616, -3.4], [-1.923, 1.923, -3.4], [-1.923, 5.77, -3.4], [-9.616, 9.616, -3.4], [-9.616, 13.462, -3.4], [-5.77, 7.693, -2.04], [-5.77, 11.539, -2.04], [-1.923, 3.846, -2.04], [-1.923, 7.693, -2.04], [-9.616, 11.539, -2.04], [1.923, 3.846, -2.04], [-3.846, 3.846, -0.68], [-3.846, 7.693, -0.68], [-11.539, 11.539, -0.68], [0.0, 3.846, -0.68], [-7.693, 7.693, -0.68], [-7.693, 11.539, -0.68], [-3.846, 5.77, 0.68], [-3.846, 9.616, 0.68], [0.0, 1.923, 0.68], [0.0, 5.77, 0.68], [-7.693, 9.616, 0.68], [-7.693, 13.462, 0.68], [-1.923, 1.923, 2.04], [-1.923, 5.77, 2.04], [-9.616, 9.616, 2.04], [-9.616, 13.462, 2.04], [-5.77, 5.77, 2.04], [-5.77, 9.616, 2.04], [-1.923, 3.846, 3.4], [-1.923, 7.693, 3.4], [-9.616, 11.539, 3.4], [1.923, 3.846, 3.4], [-5.77, 7.693, 3.4], [-5.77, 11.539, 3.4], [-11.539, 11.539, 4.76], [0.0, 3.846, 4.76], [-7.693, 7.693, 4.76], [-7.693, 11.539, 4.76], [-3.846, 3.846, 4.76], [-3.846, 7.693, 4.76], [-0.011, 1.92, 6.123], [-0.017, 5.781, 6.121], [-7.701, 9.621, 6.13], [-7.667, 13.46, 6.14], [-3.826, 5.771, 6.106], [-3.863, 9.599, 6.124], [-1.904, 9.59, 7.424], [1.932, 1.938, 7.458], [1.895, 5.792, 7.472], [-5.791, 9.541, 7.5], [-1.927, 5.769, 7.508], [-5.739, 13.438, 7.554], [1.836, 3.863, 8.802], [-5.869, 7.588, 8.839], [-1.919, 7.724, 8.843], [-5.719, 11.432, 8.898], [-9.63, 11.595, 8.886], [-1.893, 3.858, 8.89], [-3.94, 7.816, 10.116], [-0.1, 0.209, 10.13], [-8.755, 9.495, 10.245], [-7.629, 11.628, 10.234], [-3.76, 3.734, 10.295], [0.012, 3.764, 10.325], [-3.756, 11.133, 10.453], [-1.376, 5.721, 11.053], [-1.87, 8.586, 11.259], [-7.607, 13.695, 11.446], [-0.51, 1.879, 11.728], [0.916, 5.719, 11.78], [-4.583, 9.364, 11.866], [-7.007, 9.376, 11.887], [-3.916, 6.398, 11.947], [-9.843, 12.503, 12.392], [1.81, 3.375, 12.277], [-6.208, 7.138, 12.654], [-3.262, 4.215, 12.651], [-7.367, 11.686, 12.723], [-9.514, 10.088, 12.882], [-0.68, 4.033, 13.743], [-4.908, 11.284, 13.943], [-2.1, 8.341, 13.955], [1.344, 5.763, 14.095], [-7.981, 14.278, 14.306], [-6.824, 9.395, 14.3], [-3.919, 6.457, 14.343], [-9.794, 12.308, 14.715], [-3.222, 4.133, 15.581], [-1.323, 6.109, 15.618], [1.353, 3.438, 15.737], [-4.21, 9.101, 15.632], [-7.065, 11.974, 15.69], [-6.139, 7.17, 15.679], [-8.998, 10.02, 15.782], [-0.531, 1.505, 15.879], [-7.377, 14.626, 17.09], [1.157, 5.961, 17.211], [-1.572, 8.78, 16.966], [-4.478, 11.66, 17.069], [-9.271, 12.779, 17.44], [-0.685, 4.088, 17.492], [-3.449, 6.906, 17.296], [-6.36, 9.813, 17.364], [-0.161, 1.665, 18.675], [-3.078, 4.541, 18.623], [-5.877, 7.384, 18.547], [-8.786, 10.308, 18.595], [1.761, 3.589, 18.766], [-1.151, 6.465, 18.771], [-3.962, 9.305, 18.656], [-6.867, 12.232, 18.676], [-7.345, 14.644, 19.928], [1.3, 5.999, 19.992], [-1.584, 8.883, 19.907], [-4.44, 11.753, 19.874], [-9.326, 12.673, 20.251], [-0.668, 4.015, 20.304], [-3.554, 6.9, 20.224], [-6.423, 9.787, 20.183], [1.555, 3.337, 21.63], [-1.341, 6.23, 21.614], [-4.224, 9.132, 21.535], [-7.099, 11.997, 21.538], [-0.363, 1.419, 21.648], [-3.26, 4.307, 21.598], [-6.144, 7.212, 21.533], [-9.022, 10.083, 21.581], [-7.756, 14.195, 22.927], [0.876, 5.558, 22.964], [-2.007, 8.464, 22.876], [-4.886, 11.352, 22.881], [-9.736, 12.212, 23.293], [-1.108, 3.585, 23.31], [-3.972, 6.48, 23.201], [-6.874, 9.38, 23.22], [1.314, 3.109, 24.473], [-1.596, 6.008, 24.483], [-4.438, 8.928, 24.351], [-7.294, 11.76, 24.414], [-0.603, 1.185, 24.618], [-3.522, 4.084, 24.55], [-6.357, 7.001, 24.451], [-9.213, 9.819, 24.64], [-7.833, 14.166, 25.756], [0.778, 5.491, 25.809], [-2.095, 8.478, 25.696], [-4.819, 11.226, 25.759], [-9.689, 12.249, 26.138], [-1.087, 3.548, 26.183], [-4.057, 6.666, 26.019], [-6.674, 9.298, 26.129]]}, "structure_relaxed_in_r2scan": {"lattice_angstrom": [[3.846, 3.846, 0.0], [-11.539, 11.539, 0.0], [3.471, -4.336, 44.842]], "species": ["Pd", "Pd", "In", "Pd", "Pd", "In", "In", "In", "Pd", "In", "In", "In", "In", "Pd", "Pd", "Pd", "Pd", "Pd", "Si", "Pd", "Pd", "Si", "Si", "Pd", "Si", "Pd", "Pd", "Pd", "Si", "Si", "Pd", "Si", "Si", "Si", "Si", "Si", "Si", "Si", "Si", "Si", "Si", "Si", "Si", "Si", "Si", "Si", "Si", "Si", "Si", "Si", "Si", "Si", "Si", "Si", "Si", "Si", "Si", "Si", "Si", "Si", "Si", "Si", "Si", "Si", "Si", "Si", "Si", "Si", "Si", "Si", "Si", "Si", "Si", "Si", "Si", "Si", "Si", "Si", "Si", "Si", "Si", "Si", "Si", "Si", "Si", "Si", "Si", "Si", "Si", "Si", "Si", "Si", "Si", "Si", "Si", "Si", "Si", "Si", "Si", "Si", "Si", "Si", "Si", "Si", "Si", "Si", "Si", "Si", "Si", "Si", "Si", "Si", "Si", "Si", "Si", "Si", "Si", "Si", "Si", "Si", "Si", "Si", "Si", "Si", "Si", "Si", "Si", "Si", "Si", "Pd", "Si", "Si", "Si", "Si", "Pd", "Pd", "Si", "Pd", "Si", "Pd", "Si", "Si", "Si", "Pd", "Pd", "Pd", "Pd", "Pd", "In", "In", "In", "Pd", "In", "Pd", "Pd", "Pd", "In", "Pd", "Pd", "Pd", "Pd", "In", "In", "In", "Pd", "Pd", "Pd", "Pd", "In", "In", "In", "In", "Pd", "Pd", "Pd", "Pd", "Pd", "Pd", "Pd", "Pd", "In", "In", "In", "In", "Pd", "Pd", "Pd", "Pd", "In", "In", "In", "In", "Pd", "Pd", "Pd", "Pd", "Pd", "Pd", "Pd", "Pd", "In", "In", "In", "In", "Pd", "Pd", "Pd", "Pd", "Pd", "Pd", "Pd", "Pd", "In", "In", "In", "In", "Pd", "Pd", "Pd", "Pd"], "cartesian_positions_angstrom": [[1.027, 4.774, -17.618], [-2.019, 7.668, -17.417], [-6.814, 8.82, -17.494], [-7.542, 13.462, -17.335], [-4.874, 10.692, -17.427], [-0.815, 2.772, -17.302], [-3.776, 5.609, -17.213], [-9.531, 11.624, -16.98], [-5.994, 6.593, -16.146], [-0.919, 5.535, -15.908], [-4.115, 8.608, -15.685], [2.182, 3.283, -15.788], [-5.483, 12.67, -15.638], [-6.639, 10.007, -15.078], [-2.128, 2.245, -15.048], [-0.612, 8.005, -14.908], [-10.776, 11.0, -14.498], [-3.114, 6.455, -14.226], [0.058, 1.806, -14.217], [-4.093, 10.789, -14.002], [-8.198, 12.324, -14.619], [-5.594, 6.064, -13.822], [-2.419, 4.068, -13.436], [-5.552, 8.269, -13.113], [-6.238, 11.486, -13.208], [-0.579, 5.591, -13.185], [-8.622, 9.61, -13.043], [1.953, 3.018, -13.094], [-1.833, 7.838, -12.693], [-9.597, 12.096, -12.685], [-1.593, 1.941, -12.332], [-7.441, 7.732, -11.745], [0.131, 3.78, -11.753], [-3.891, 7.687, -11.585], [-7.674, 11.559, -11.396], [3.758, 3.803, -11.632], [-3.726, 3.82, -11.44], [-3.818, 9.676, -10.301], [-7.69, 9.549, -10.215], [0.046, 5.662, -10.21], [-3.823, 5.803, -10.183], [-0.075, 1.921, -10.23], [-7.661, 13.526, -10.143], [-5.727, 9.639, -8.888], [-5.77, 5.773, -8.867], [-1.895, 5.769, -8.849], [-9.638, 13.469, -8.873], [-9.587, 9.613, -8.81], [1.92, 5.756, -8.788], [-5.747, 7.707, -7.515], [-5.763, 11.53, -7.479], [-1.91, 7.701, -7.494], [-9.605, 11.555, -7.487], [-1.935, 3.856, -7.469], [1.918, 3.827, -7.465], [-7.673, 7.696, -6.133], [-7.686, 11.543, -6.118], [-3.85, 3.854, -6.113], [-3.838, 7.689, -6.13], [-11.532, 11.531, -6.121], [-0.006, 3.844, -6.114], [-7.693, 9.616, -4.76], [-7.693, 13.462, -4.76], [-3.846, 5.77, -4.76], [-3.846, 9.616, -4.76], [0.0, 1.923, -4.76], [0.0, 5.77, -4.76], [-5.77, 5.77, -3.4], [-5.77, 9.616, -3.4], [-1.923, 1.923, -3.4], [-1.923, 5.77, -3.4], [-9.616, 9.616, -3.4], [-9.616, 13.462, -3.4], [-5.77, 7.693, -2.04], [-5.77, 11.539, -2.04], [-1.923, 3.846, -2.04], [-1.923, 7.693, -2.04], [-9.616, 11.539, -2.04], [1.923, 3.846, -2.04], [-3.846, 3.846, -0.68], [-3.846, 7.693, -0.68], [-11.539, 11.539, -0.68], [0.0, 3.846, -0.68], [-7.693, 7.693, -0.68], [-7.693, 11.539, -0.68], [-3.846, 5.77, 0.68], [-3.846, 9.616, 0.68], [0.0, 1.923, 0.68], [0.0, 5.77, 0.68], [-7.693, 9.616, 0.68], [-7.693, 13.462, 0.68], [-1.923, 1.923, 2.04], [-1.923, 5.77, 2.04], [-9.616, 9.616, 2.04], [-9.616, 13.462, 2.04], [-5.77, 5.77, 2.04], [-5.77, 9.616, 2.04], [-1.923, 3.846, 3.4], [-1.923, 7.693, 3.4], [-9.616, 11.539, 3.4], [1.923, 3.846, 3.4], [-5.77, 7.693, 3.4], [-5.77, 11.539, 3.4], [-11.539, 11.539, 4.76], [0.0, 3.846, 4.76], [-7.693, 7.693, 4.76], [-7.693, 11.539, 4.76], [-3.846, 3.846, 4.76], [-3.846, 7.693, 4.76], [-0.009, 1.92, 6.115], [-0.015, 5.779, 6.12], [-7.702, 9.624, 6.132], [-7.67, 13.464, 6.124], [-3.828, 5.775, 6.1], [-3.869, 9.604, 6.122], [-1.908, 9.606, 7.413], [1.934, 1.94, 7.442], [1.904, 5.789, 7.467], [-5.797, 9.563, 7.509], [-1.931, 5.776, 7.502], [-5.755, 13.436, 7.529], [1.85, 3.861, 8.803], [-5.869, 7.598, 8.839], [-1.898, 7.739, 8.828], [-5.71, 11.462, 8.914], [-9.624, 11.595, 8.853], [-1.884, 3.859, 8.878], [-3.919, 7.802, 10.08], [-0.064, 0.186, 10.119], [-8.703, 9.506, 10.294], [-7.65, 11.642, 10.205], [-3.746, 3.716, 10.275], [0.018, 3.77, 10.308], [-3.749, 11.152, 10.463], [-1.341, 5.731, 11.021], [-1.818, 8.574, 11.241], [-7.634, 13.69, 11.47], [-0.496, 1.887, 11.713], [0.94, 5.748, 11.747], [-4.533, 9.35, 11.842], [-6.941, 9.361, 11.893], [-3.904, 6.414, 11.935], [-9.837, 12.544, 12.419], [1.806, 3.409, 12.266], [-6.184, 7.119, 12.659], [-3.214, 4.258, 12.634], [-7.385, 11.665, 12.715], [-9.539, 10.08, 12.903], [-0.636, 4.063, 13.744], [-4.917, 11.289, 13.88], [-2.093, 8.338, 13.933], [1.378, 5.793, 14.053], [-8.0, 14.25, 14.308], [-6.818, 9.384, 14.32], [-3.917, 6.466, 14.363], [-9.813, 12.28, 14.75], [-3.203, 4.127, 15.559], [-1.313, 6.118, 15.642], [1.344, 3.448, 15.757], [-4.21, 9.113, 15.636], [-7.054, 11.955, 15.706], [-6.152, 7.168, 15.667], [-8.99, 9.997, 15.792], [-0.546, 1.504, 15.878], [-7.357, 14.634, 17.084], [1.148, 5.972, 17.222], [-1.565, 8.783, 16.952], [-4.467, 11.65, 17.103], [-9.253, 12.783, 17.436], [-0.688, 4.09, 17.5], [-3.438, 6.912, 17.283], [-6.352, 9.812, 17.372], [-0.158, 1.654, 18.67], [-3.09, 4.552, 18.624], [-5.872, 7.363, 18.536], [-8.784, 10.295, 18.606], [1.755, 3.572, 18.789], [-1.161, 6.461, 18.804], [-3.971, 9.287, 18.688], [-6.877, 12.216, 18.717], [-7.345, 14.643, 19.928], [1.301, 5.997, 19.987], [-1.586, 8.881, 19.915], [-4.438, 11.743, 19.888], [-9.331, 12.662, 20.272], [-0.667, 4.003, 20.319], [-3.562, 6.897, 20.25], [-6.428, 9.769, 20.201], [1.556, 3.33, 21.639], [-1.343, 6.216, 21.628], [-4.239, 9.121, 21.558], [-7.106, 11.984, 21.55], [-0.372, 1.416, 21.666], [-3.263, 4.295, 21.612], [-6.164, 7.194, 21.564], [-9.036, 10.072, 21.61], [-7.756, 14.182, 22.947], [0.875, 5.553, 22.972], [-2.015, 8.451, 22.878], [-4.901, 11.347, 22.904], [-9.75, 12.206, 23.312], [-1.114, 3.581, 23.343], [-3.982, 6.468, 23.223], [-6.883, 9.365, 23.235], [1.322, 3.114, 24.47], [-1.592, 6.015, 24.478], [-4.437, 8.925, 24.371], [-7.301, 11.755, 24.424], [-0.608, 1.192, 24.652], [-3.526, 4.086, 24.585], [-6.358, 6.99, 24.477], [-9.219, 9.812, 24.678], [-7.835, 14.17, 25.785], [0.771, 5.492, 25.839], [-2.095, 8.471, 25.726], [-4.83, 11.22, 25.791], [-9.69, 12.249, 26.15], [-1.1, 3.564, 26.208], [-4.049, 6.653, 26.04], [-6.692, 9.288, 26.129]]}}], "notes_on_the_results": {"notes": ["the chemical potentials given are in the middle of the range that the two crystals allow; the search could add or remove atoms at those, as if from a reservoir, and the interface energy includes what that gained; had the two crystals been their only source, with pure elements left over, the same cells would give about 0.9 J/m², or less if those elements reacted in turn", "in all of its cells the two crystals have mixed, so the interface isn't abrupt: the barrier there is that of the mixed layer found, and not of the contact's own crystal and face, and the interface energy includes the heat of that reaction, as far as this thin cell and short search let it go"]}, "run_times": ["structure search with the learned potential PET-MAD, 2 runs (220 to 232 atoms): 1,204 to 1,375 s each on 16 vCPUs (AMD EPYC).", "r²SCAN relaxation in our DFT code, 2 runs (220 to 232 atoms): 341 to 350 s each on 60 vCPUs (AMD EPYC).", "r²SCAN single point in our DFT code (232 atoms): 460 s on 60 vCPUs (AMD EPYC).", "r²SCAN single point in our DFT code (220 atoms): 194 s on 60 vCPUs (AMD EPYC)."]}